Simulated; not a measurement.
{"formula": "Sr4Nb2O9", "space_group": "P6_3/m", "property": "point defect", "of": {"defect": "W on Nb's site"}, "method": {"name": "DD-RSH-CAM supercell at one k-point, with the atoms held where r²SCAN left them after a search in PBEsol, and corrected for its size", "program": "VASP 6.6.1, with our DFT code for the band gap and the permittivities, and pydefect 0.10.1 for the correction", "known_error": "Seventeen donors' levels were 0.19 eV from measured ones on average, but the six deeper than 0.1 eV were 0.4 off and the worst 1.7."}, "notes": ["VASP then ran DD-RSH-CAM on three of the defect's structures and on the perfect cell, with the atoms held. Those are the states that were stable in r²SCAN or might become so, and the hybrid hasn't tested any other charge. The valence-band top is the perfect cell's highest level, moved by r²SCAN's step from its k-point to the true top, and the gap of 7.1 eV is DD-RSH-CAM's by our DFT code. DD-RSH-CAM's share of exact exchange falls from 100% at short range to 28% at long range, which is the inverse of the crystal's electronic permittivity, and is half way between at 0.3 Å. Where a band edge is made of d levels whose shell isn't full, DD-RSH-CAM's gap can be far too wide: by 1 to 3 eV in the monoxides from MnO to NiO (Liu et al., 2020, J. Phys.: Condens. Matter 32, 015502). In our tests it is 0.7 eV too wide in TiO₂, whose shell is empty, and in LiCoO₂, whose cobalt has no moment, it is 6.5 eV where HSE06 gives 4.2.", "Where W has a partly filled d or f shell, its levels are less sure, since its structures and spins are r²SCAN's, and a hybrid too can misplace such a shell.", "Only the nearest neighbours are listed, so longer bonds may be left out.", "The remaining notes are on the crystal's structure and ground state.", "In a wide-gap oxide of Ti, V, Nb, Ta, Mo or W, the gap in r²SCAN is typically 0 to 15% below the measured edge of absorption, by our tests."], "caution": "Some of these results are doubtful; see the notes after them.", "structure": {"cell": {"a": 5.883, "c": 15.692}, "sites": [["Sr", "2a", 0, 0, 0.25], ["Sr", "2b", 0, 0, 0], ["Sr", "4f", "1/3", "2/3", 0.1389], ["Nb", "4f", "1/3", "2/3", 0.6542], ["O", "6h", 0.448, 0.0374, 0.25], ["O", "12i", 0.0826, 0.3501, 0.6032]], "relaxed_in": "r²SCAN", "starting_structure": "a calculated one from the Materials Project"}, "values": {"host_band_gap_eV": 7.13, "stable_charges": [1, 0, -1], "transition_levels": [{"charges": "+1/0", "above_valence_band_eV": 5.06, "below_conduction_band_eV": 2.07}, {"charges": "0/-1", "above_valence_band_eV": 5.54, "below_conduction_band_eV": 1.59}]}, "ground_state": {"method": "r²SCAN", "program": "our DFT code", "energy_above_hull_meV_per_atom": 0, "magnetic_order": "none"}, "notes_on_the_results": {"notes": ["Charges from +1 to −1 were calculated, in a supercell of 90 atoms whose images lie 10.2 Å apart. There, at one mean-value k-point, away from Γ, VASP relaxed ten defect structures with PBEsol, and then, with r²SCAN, the best at each charge that the defect held. A relaxation stops, often at its first step in the second functional, once it is predicted to gain under 4 meV more in the first or 8 meV in the second, and that gain is counted. One that runs out of steps may have up to 50 meV left. The size correction (after Kumagai and Oba) uses a static permittivity of 16.5 to 19.6 by axis. Of two sites it is on the one that is lowest at a charge of +1, by 0.01 eV in PBEsol. Its other charges were started only there, and on another site its levels may differ.", "As the Fermi level rises through the gap, the defect's charge goes from +1 to 0, then −1. (+1/0) lies 5.06 eV above the valence-band top and 2.07 eV below the conduction-band bottom. (0/−1) lies 5.54 eV above the valence-band top and 1.59 eV below the conduction-band bottom.", "Counting from the valence-band top, the study from r²SCAN's energies, in HSE06's gap of 5.4 eV, has (+1/0) at 3.96 eV; (0/−1) at 4.34 eV. That puts (+1/0) 1.45 eV and (0/−1) 1.08 eV below HSE06's conduction-band bottom.", "At a charge of +1, it has 6 O at 1.83 to 2.08 Å, where Nb had 6 O at 1.88 to 2.17 Å. At a charge of 0, with one unpaired electron and 67% of the atoms' spin on one W, it has 6 O at 1.87 to 2.11 Å, where Nb had 6 O at 1.88 to 2.17 Å. At a charge of −1, it has 6 O at 1.91 to 2.12 Å, where Nb had 6 O at 1.88 to 2.17 Å.", "At a charge of 0, DD-RSH-CAM leaves a force of 1.2 eV/Å, net of any in the perfect cell, on an atom, so that state might gain up to some tenths of an eV by relaxing.", "The remaining notes are on the crystal's structure and ground state.", "The crystal's relaxation began in space group P-1 with 30 atoms in the primitive cell, and ended within 0.03 Å of the higher symmetry of space group P6_3/m."]}, "run_times": {"this_property": ["Our DFT code, r²SCAN DFPT permittivity and Born charges with their ground state (30 atoms, 24 k-points, 32-point k-mesh for the field's response in a reduced basis): 9.1 min on 16 vCPUs (Intel Xeon).", "Our DFT code, RPA@r²SCAN dielectric matrix at one q-point with its ground state (30 atoms, 4 k-points, 1,962 empty bands, 150 eV screening cutoff): 3.0 min on 16 vCPUs (Intel Xeon).", "Our DFT code, DD-RSH-CAM single point (30 atoms, 16 k-points): 2.3 min on 16 vCPUs (AMD EPYC).", "Our DFT code, DD-RSH-CAM's screened stand-in single point with band energies (30 atoms, 16 k-points, bands at 1 k-point): 2.3 min on 16 vCPUs (AMD EPYC).", "Our DFT code, r²SCAN single point, 2 runs (30 atoms): 16 s (24 k-points) and 48 s (112 k-points) on 16 vCPUs (Intel Xeon).", "Our DFT code, HSE06 single point with band energies (30 atoms, 16 k-points, bands at 1 k-point): 4.0 min on 16 vCPUs (Intel Xeon).", "Our DFT code, r²SCAN single point with band energies (30 atoms, 50 k-points, bands at 4 k-points): 13 s on 16 vCPUs (Intel Xeon).", "Our DFT code, r²SCAN DFPT Γ-point phonons, permittivity and Born charges with their ground state (30 atoms, 24 k-points, 32-point k-mesh for the field's response in a reduced basis): 37 min on 16 vCPUs (Intel Xeon).", "pydefect, finite-size charge corrections, 11 runs: 2 to 4 s each on 4 vCPUs (AMD EPYC), summing to 26 s.", "Its runs, timed or not, include those on the perfect crystal, and the semilocal search for the defect's structures."]}}